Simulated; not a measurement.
{"formula": "Cs5V2Cl12", "space_group": "P-1", "property": "orbital make-up of the electronic states", "method": {"name": "r²SCAN+U+rVV10 (U = 1 eV on V), with Löwdin's projections of the states", "program": "our DFT code", "known_error": "In our tests on eleven compounds of Cr to Ni, VASP's U, which acts on other orbitals than our DFT code's, gave the d states 1 to 9 points more of the valence edge, in one made the lowest empty state another band's, and moved the d states' centre up by up to 0.4 eV and the anion's p down by up to 0.6 in the five where those were compared, while another choice of orbitals often changes a share by 10 to 60% of itself."}, "notes": ["Our DFT code projects the states on free atoms' orbitals, made orthogonal by Löwdin's method, and our own script averages over energy, so counts and shares are approximate.", "A shell's centre is the mean energy of the middle 80% of its filled states, over all its element's atoms, and its marks are the means around their 10% and 90% points. Its count includes its share of the bonds, so a formally empty shell has one too.", "Energies are from the Fermi level, and states are counted down to −17 eV. A shell may have gaps between its marks, so its centre is a mean and needn't be a level. Weight in a distant band can pull a mark far out, and the centre too.", "The U lowers the filled states of the shell that it acts on and raises the empty ones, so these figures depend on its size.", "Densities of states are of both spins, and are converged to about 5%, except beside narrow peaks and in dips. Those at the Fermi level are averaged over about 0.1 eV, so beside a steep edge they take in its tail.", "The empty d shell of Cs isn't projected on, though those of Ca, Sr and Ba are. So the other atoms' figures take in part of that weight, and can read up to about a fifth higher than they would beside one of those three.", "The rest of the states lies in shells that aren't named, such as most elements' outer s, or in no orbital, as between the atoms. Most metals' empty p shells aren't projected on, so their neighbours' counts and shares take in part of that weight.", "These states are calculated without spin–orbit coupling, which would split Cs 5p.", "The remaining notes are on the crystal's structure and ground state.", "r²SCAN+U+rVV10 can choose the wrong magnetic order, or give one to a crystal that really has none."], "caution": "The crystal's structure or ground state is in some doubt; see the notes after the results.", "structure": {"cell": {"a": 7.087, "b": 8.777, "c": 12.151, "alpha": 83.83, "beta": 81.89, "gamma": 69.4}, "sites": [["Cs", "1a", 0, 0, 0], ["Cs", "2i", 0.1696, 0.1896, 0.4523], ["Cs", "2i", 0.4723, 0.4485, 0.6947], ["V", "2i", 0.1267, 0.447, 0.1289], ["Cl", "2i", 0.0523, 0.7265, 0.8107], ["Cl", "2i", 0.0251, 0.5691, 0.3043], ["Cl", "2i", 0.1825, 0.3499, 0.9411], ["Cl", "2i", 0.2947, 0.6218, 0.067], ["Cl", "2i", 0.4184, 0.2488, 0.18], ["Cl", "2i", 0.3468, 0.789, 0.5183]], "relaxed_in": "r²SCAN+U+rVV10 (U = 1 eV on V)", "starting_structure": "a calculated one from the Alexandria database"}, "values": {"filled_shells": {"Cs 5p": {"electrons_per_atom": 6.0, "centre_eV": -6.88, "lower_mark_eV": -7.4, "upper_mark_eV": -6.5}, "V 3d": {"electrons_per_atom": 3.4, "centre_eV": -2.61, "lower_mark_eV": null, "upper_mark_eV": -0.3}, "Cl 3p": {"electrons_per_atom": 5.6, "centre_eV": -2.23, "lower_mark_eV": -4.0, "upper_mark_eV": -0.8}}, "states_at_the_fermi_level_per_eV_per_atom": 0.33, "mean_states_per_eV_per_atom_in_ranges_from_the_fermi_level": {"−1.5 to 0 eV": 0.83, "−0.3 to 0 eV": 0.17, "0 to 0.3 eV": 0.18, "0 to 1.5 eV": 0.11}, "shares_at_the_fermi_level_percent": {"V 3d": 67, "Cl 3p": 31, "the rest": 2}, "states_at_the_fermi_level_per_eV_per_atom_of_its_element": {"V 3d": 2.12, "Cl 3p": 0.16}}, "ground_state": {"method": "r²SCAN+U+rVV10", "program": "our DFT code", "energy_above_hull_meV_per_atom": 108, "magnetic_order": "ferromagnetic", "kind_of_order_is_decided_in_this_method": false}, "notes_on_the_results": {"notes": ["Part of V 3d lies far down, among the s bands, which pull its lower mark down to −5.7 eV, so that isn't given as a value.", "Within 1.5 eV of the Fermi level the density of states, per eV and atom and averaged over about 0.1 eV, is highest (2.22) at −0.80 eV. It stays above half of that from −0.97 to −0.68 eV. Within 1.5 eV of the Fermi level it is lowest (0.000) at the upper end of that range.", "The remaining notes are on the crystal's structure and ground state.", "The crystal's relaxation moved far from the starting structure.", "The magnetic order is undecided, since the lowest states are too close to rank with confidence.", "The electrons with a U may settle in several states, and this is the lowest that a search found in this cell.", "The crystal comes out as a metal with its U, which suits insulators: a U favours moments, and an order of charges or orbitals that would open a gap can be missed."]}, "run_times": {"this_property": ["Our DFT code, r²SCAN+U+rVV10 single point with density of states (19 atoms, 90 k-points, 480-point k-mesh for the density of states, spin-polarised): 8.6 min on 16 vCPUs (Intel Xeon)."]}}